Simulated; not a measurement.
{"formula": "LaCo2Al3", "space_group": "Cmcm", "property": "plasma frequency and Fermi velocity", "method": {"name": "r²SCAN", "program": "The DFT code and BoltzTraP2 26.3.1", "known_error": "In our tests on 28 metals, its plasma frequencies missed the measured ones by 13% in the median and were mostly too high, most of all in the magnets Fe and FeSn, at 1.7 and 2.6 times the measured."}, "notes": ["BoltzTraP2 interpolated the bands from 1134 irreducible k-points. The sums over the Fermi surface are at 300 K, without spin–orbit coupling. The plasma frequency is Drude's, unscreened. All electrons are taken to have one mean free path λ, which isn't calculated. Correlations that make electrons heavier are left out.", "These are the figures of the magnetic order that is given, and can change much with that order.", "The remaining notes are on the crystal's structure and ground state.", "r²SCAN puts the magnetic metals Cr, Fe and Co too low in energy beside many of their compounds, so one that has been made can seem unstable, most of all where that element is among its competing phases.", "r²SCAN can give a metal moments that are too large, or that the real one lacks, and can choose the wrong order."], "structure": {"cell": {"a": 10.264, "b": 7.944, "c": 5}, "sites": [["La", "4c", 0, 0.1518, 0.25], ["Co", "8e", 0.2979, 0, 0], ["Al", "4c", 0, 0.5634, 0.25], ["Al", "8g", 0.1974, 0.7737, 0.25]], "relaxed_in": "r²SCAN", "starting_structure": "a calculated one from the Alexandria database"}, "values": {"plasma_frequency_eV": 1.77, "rms_fermi_velocity_1e5_m_per_s": 2.44, "resistivity_times_mean_free_path_1e-16_ohm_m2": 42.4, "lowest_plasma_frequency_eV": 1.04, "highest_plasma_frequency_eV": 2.42, "resistivity_times_mean_free_path_along_best_axis_1e-16_ohm_m2": 25.2, "resistivity_times_mean_free_path_along_worst_axis_1e-16_ohm_m2": 98.1}, "ground_state": {"method": "r²SCAN", "program": "dft", "energy_above_hull_meV_per_atom": 56, "magnetic_order": "antiferromagnetic"}, "notes_on_the_results": {"notes": ["The plasma frequency is 2.42 eV along a, 1.59 along b and 1.04 along c, with a root mean square of 1.77. On their own k-mesh, these sums have 0.34 states per eV and atom at the Fermi level.", "The resistivity times λ is 25.2 × 10⁻¹⁶ Ω m² along a, 47.8 along b and 98.1 along c, with a harmonic mean of 42.4."]}, "run_times": {"this_property": ["r²SCAN single point with band energies, 8 runs (12 atoms, 480 k-points, spin-polarised): from 30 s (bands at 75 k-points) to 1.7 min (bands at 567 k-points) on 16 vCPUs, summing to 8.8 min.", "BoltzTraP2, band interpolation and Boltzmann transport, 4 runs (12 atoms, 12 bands): from 5 s (456 irreducible k-points) to 14 s (1,134 irreducible k-points) on 4 vCPUs (AMD EPYC), summing to 31 s.", "Together these used 2.4 vCPU-hours."]}}